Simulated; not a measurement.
{"material": "amorphous Al₅₃B₄₀Si₇ oxide", "family": "silicate glasses and oxynitrides", "design": {"base": "Al", "second": "B", "second_percent": 40, "third": "Si", "third_percent": 7, "fourth": null, "fourth_percent": 0, "nitrogen": 0}, "nominal_atomic_percent": {"Al": 20.91, "B": 15.78, "O": 60.55, "Si": 2.76}, "method": "One cell of this glass, which learned potentials quenched from the melt and DFT then relaxed. One cell's values scatter about the glass's. Springs kept the hot anions from pairing. So fast a quench leaves more disorder than a real glass has, and the composition may really crystallise or unmix. VASP then calculated the cells in r²SCAN+rVV10 at one k-point, without spin. A learned potential proposes how the ions follow a strain or a field, and directions in which it slides are pinned. That can leave one cell's modulus a fifth too high. The moduli are Voigt's averages, an upper bound. Neighbours are counted within 1.32 times the cation's usual distance to its three nearest anions, and their means are over the cations. The mean bond length averages each kind of bond's median. The formation energy is from the elements' crystals and molecules, with no correction. The electrons' responses are plain r²SCAN's. The spectrum is of independent electrons on a finer mesh, with the empty bands raised by HSE06's shift. Tauc's line is fitted where α is 30,000 to 200,000 per cm, and no gap is given where it ends well below the cells' lowest transitions. The index is at 633 nm, from ε∞ in a finite field, with that spectrum's dispersion.", "check_against_measurements": {"summary": "Against measurements on dense films and bulk glasses of oxides and oxynitrides, this method's mean error, and its root-mean-square error in a change, were: density 1% low and 5% (45 cases); Young's modulus 18% low and 21% (29 cases); index 1% high and 3% (34 cases); dielectric constant κ 3% low and 37% (76 cases); Tauc gap 13% low and 23% (31 cases, and 1 with no value). Over amorphous materials of all sorts, they were 1% high and 2% for 50 bond lengths, and 1% high and 13% for 53 coordination numbers. No formation energy or thermal conductivity was compared.", "properties": {"density": {"bar": "met", "least_change_taken_as_resolved": "12%"}, "Young's modulus": {"bar": "missed, with an error in a change of 21% (23% among films), against a bar of 11% and 64% for predicting no change", "least_change_taken_as_resolved": "26%"}, "refractive index": {"bar": "missed, with an error in a change of 4.1% among films, against a bar of 3.5% and 19% for predicting no change", "least_change_taken_as_resolved": "7%"}, "dielectric constant κ": {"bar": "missed, with an error in a change of 37% (45% among films), against a bar of 15% and 90% for predicting no change", "least_change_taken_as_resolved": "57%"}, "Tauc gap": {"bar": "missed, with an error in a change of 23%, against a bar of 9% and 39% for predicting no change", "least_change_taken_as_resolved": "26%"}, "mean bond length": {"bar": "missed, with an error in a change of 2.7% among films, against a bar of 2% and 22% for predicting no change", "least_change_taken_as_resolved": "4%"}, "mean coordination number": {"bar": "missed, with an error in a change of 13% (15% among films), against a bar of 10% and 69% for predicting no change", "least_change_taken_as_resolved": "17%"}}}, "atoms_in_the_cell": {"Al": 21, "B": 15, "O": 60, "Si": 3}, "density_g_per_cm3": 2.642, "mean_coordination": 4.0, "mean_bond_length_angstrom": 1.658, "formation_energy_ev_per_atom": -2.909, "failures": ["It gave no elastic constants. They came out unstable, which this method's noise can cause."], "structure_from_the_learned_potential": {"cubic_cell_side_angstrom": 10.372, "positions_angstrom": {"Al": [[3.618, 0.595, 4.804], [1.059, 6.696, 2.034], [0.922, 2.434, 6.568], [10.229, 9.903, 6.14], [6.375, 8.648, 9.052], [0.045, 8.479, 8.89], [9.229, 1.587, 2.641], [5.75, 2.183, 4.173], [8.582, 7.23, 0.526], [6.326, 6.94, 5.865], [6.019, 5.348, 1.132], [8.727, 4.824, 2.041], [4.061, 7.803, 1.109], [5.86, 0.531, 6.992], [3.7, 2.608, 8.548], [1.526, 2.16, 1.237], [3.425, 3.655, 5.885], [10.351, 9.805, 1.264], [7.416, 5.679, 8.911], [3.868, 8.628, 6.483], [4.678, 7.101, 3.619]], "B": [[10.073, 8.893, 3.447], [3.806, 3.486, 0.759], [5.535, 9.653, 3.174], [1.982, 6.804, 9.702], [5.466, 4.832, 7.876], [9.023, 3.52, 8.136], [7.924, 0.968, 5.142], [2.599, 5.67, 3.921], [8.057, 9.051, 6.805], [5.834, 1.011, 9.644], [6.49, 4.893, 3.868], [5.891, 2.542, 1.38], [7.728, 8.49, 2.847], [1.787, 8.986, 4.979], [4.263, 7.441, 8.973]], "O": [[8.442, 1.73, 4.19], [6.188, 6.193, 4.273], [5.146, 7.419, 10.029], [1.49, 0.383, 0.95], [1.351, 9.618, 8.95], [2.294, 6.789, 0.71], [8.731, 3.13, 1.484], [0.559, 2.453, 2.766], [8.516, 2.685, 9.174], [0.622, 8.372, 2.403], [6.864, 9.444, 3.396], [3.08, 6.825, 8.831], [5.405, 1.508, 8.373], [9.846, 10.258, 2.932], [6.159, 5.83, 7.196], [3.332, 5.098, 4.876], [4.782, 8.226, 7.963], [7.033, 4.899, 2.605], [2.19, 8.415, 6.145], [7.681, 7.911, 6.182], [6.025, 2.006, 0.161], [9.452, 8.987, 7.461], [4.314, 10.332, 6.338], [5.871, 4.813, 9.182], [2.507, 9.809, 4.207], [1.261, 3.431, 5.12], [5.128, 3.775, 1.308], [9.826, 6.141, 1.452], [2.521, 2.821, 7.209], [9.275, 0.928, 0.854], [6.145, 3.853, 4.592], [1.52, 5.122, 3.161], [7.67, 5.55, 0.4], [3.089, 1.198, 9.442], [9.625, 8.674, 0.098], [9.831, 2.945, 7.244], [8.648, 4.808, 8.097], [4.598, 3.952, 7.306], [4.987, 0.414, 3.691], [4.796, 6.335, 1.931], [4.843, 7.798, 5.315], [0.97, 0.776, 6.169], [4.034, 2.306, 4.897], [0.525, 2.838, 10.361], [7.691, 7.446, 9.202], [3.382, 9.15, 0.233], [0.388, 8.835, 4.775], [3.03, 2.868, 1.664], [4.737, 8.659, 2.635], [8.528, 10.262, 5.757], [8.854, 8.18, 3.549], [6.053, 10.103, 9.935], [7.007, 9.672, 7.6], [3.538, 3.758, 9.866], [7.438, 7.941, 1.655], [0.756, 6.894, 9.183], [6.351, 2.098, 2.515], [6.637, 1.313, 5.598], [2.845, 6.93, 3.473], [9.486, 4.463, 3.624]], "Si": [[2.406, 10.249, 9.986], [0.552, 3.817, 3.744], [9.354, 2.415, 0.13]]}}, "structure_relaxed_by_dft": {"cubic_cell_side_angstrom": 10.367, "positions_angstrom": {"Al": [[3.6, 0.598, 4.807], [1.063, 6.687, 2.032], [0.924, 2.439, 6.554], [10.237, 9.903, 6.145], [6.378, 8.655, 9.055], [0.063, 8.462, 8.878], [9.212, 1.584, 2.641], [5.744, 2.175, 4.173], [8.585, 7.235, 0.523], [6.331, 6.934, 5.869], [6.011, 5.344, 1.103], [8.715, 4.827, 2.015], [4.06, 7.802, 1.124], [5.853, 0.536, 6.99], [3.692, 2.619, 8.548], [1.515, 2.155, 1.221], [3.429, 3.663, 5.892], [10.342, 9.794, 1.268], [7.417, 5.693, 8.9], [3.869, 8.62, 6.492], [4.674, 7.084, 3.628]], "B": [[10.063, 8.886, 3.451], [3.797, 3.488, 0.765], [5.528, 9.657, 3.178], [1.994, 6.779, 9.69], [5.46, 4.837, 7.896], [9.01, 3.503, 8.115], [7.932, 0.981, 5.151], [2.591, 5.662, 3.918], [8.059, 9.061, 6.807], [5.829, 1.024, 9.639], [6.494, 4.887, 3.857], [5.891, 2.542, 1.387], [7.726, 8.497, 2.85], [1.794, 8.962, 4.977], [4.273, 7.436, 8.981]], "O": [[8.458, 1.747, 4.203], [6.191, 6.187, 4.278], [5.155, 7.433, 10.041], [1.477, 0.38, 0.939], [1.378, 9.593, 8.935], [2.297, 6.785, 0.707], [8.712, 3.128, 1.466], [0.544, 2.456, 2.747], [8.496, 2.656, 9.151], [0.617, 8.363, 2.401], [6.861, 9.456, 3.401], [3.102, 6.797, 8.825], [5.388, 1.52, 8.364], [9.828, 10.252, 2.932], [6.175, 5.83, 7.214], [3.331, 5.092, 4.873], [4.789, 8.229, 7.97], [7.027, 4.904, 2.588], [2.194, 8.39, 6.149], [7.673, 7.921, 6.182], [6.017, 2.022, 0.159], [9.461, 8.984, 7.464], [4.314, 10.322, 6.332], [5.857, 4.841, 9.213], [2.523, 9.78, 4.204], [1.25, 3.427, 5.103], [5.12, 3.775, 1.32], [9.826, 6.14, 1.441], [2.511, 2.842, 7.212], [9.256, 0.916, 0.853], [6.15, 3.844, 4.584], [1.511, 5.116, 3.153], [7.674, 5.561, 0.394], [3.089, 1.208, 9.448], [9.642, 8.662, 0.091], [9.815, 2.922, 7.22], [8.637, 4.795, 8.1], [4.594, 3.961, 7.319], [4.967, 0.422, 3.688], [4.798, 6.328, 1.932], [4.84, 7.782, 5.325], [0.997, 0.777, 6.161], [4.034, 2.306, 4.914], [0.508, 2.824, 10.34], [7.696, 7.455, 9.194], [3.389, 9.153, 0.248], [0.389, 8.837, 4.779], [3.019, 2.855, 1.662], [4.744, 8.645, 2.645], [8.539, 10.269, 5.768], [8.844, 8.17, 3.563], [6.049, 10.111, 9.928], [7.008, 9.686, 7.604], [3.529, 3.77, 9.866], [7.449, 7.96, 1.648], [0.769, 6.873, 9.159], [6.355, 2.086, 2.519], [6.633, 1.308, 5.594], [2.836, 6.925, 3.469], [9.468, 4.47, 3.604]], "Si": [[2.412, 10.244, 9.984], [0.535, 3.817, 3.729], [9.329, 2.398, 0.119]]}}, "run_times": ["melt and quench on the learned potential PET-MAD-S 1.6, 6 runs (99 to 101 atoms): 3,081 to 4,462 s each on 4 vCPUs (AMD EPYC, Intel Xeon).", "r²SCAN+rVV10 relaxation in VASP, 6 runs (99 to 101 atoms): 193 to 344 s each on 16 vCPUs (AMD EPYC, Intel Xeon).", "r²SCAN response to a field in VASP, 4 runs (99 to 101 atoms): 423 to 827 s each on 16 vCPUs (AMD EPYC, Intel Xeon).", "r²SCAN+rVV10 force constants in VASP, 4 runs (99 to 101 atoms): 474 to 764 s each on 16 vCPUs (AMD EPYC, Intel Xeon).", "r²SCAN+rVV10 elastic constants in VASP, 5 runs (99 to 101 atoms): 482 to 695 s each on 16 vCPUs (AMD EPYC, Intel Xeon).", "HSE06 levels in VASP, 4 runs (99 to 101 atoms): 77 to 103 s each on 16 vCPUs (AMD EPYC, Intel Xeon).", "r²SCAN optical spectrum in VASP, 4 runs (99 to 101 atoms): 311 to 497 s each on 16 vCPUs (AMD EPYC, Intel Xeon).", "r²SCAN+rVV10 elastic constants in VASP, with no result: 634 s on 16 vCPUs (AMD EPYC)."]}